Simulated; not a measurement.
{"formula": "NdMn2O5", "space_group": "Pbam", "property": "refractive index and optical absorption", "method": {"name": "r²SCAN+U by independent particles, moved to HSE06's gap, without excitons, local fields, phonons or spin–orbit coupling", "program": "our DFT code", "known_error": "We have no test on magnets or with 4f electrons held in the core, and in our tests on 54 other crystals with direct gaps over 1.2 eV, it missed the refractive index measured below the gap by 3% on average."}, "notes": ["The onsets share the error of HSE06's gap. In our tests on 44 magnetic insulators of 3d metals, HSE06 missed the measured gap, mostly an edge of absorption, by 0.7 eV on average, and was usually too wide.", "The remaining notes are on the crystal's structure and ground state.", "Nd is calculated as trivalent, with its 4f electrons held in the core, so their moment and levels are left out. Its PAW file is pslibrary's, regenerated with an added f projector that was set by agreement with VASP.", "In our tests on oxides, the gap in r²SCAN with a U missed measured ones by 0.5 eV on average, and was about as often too wide as too narrow.", "r²SCAN+U can choose the wrong magnetic order, or give one to a crystal that really has none."], "structure": {"cell": {"a": 7.518, "b": 8.65, "c": 5.728}, "sites": [["Nd", "4g", 0.1414, 0.3275, 0], ["Mn", "4e", 0, 0, 0.2577], ["Mn", "4h", 0.0888, 0.6492, 0.5], ["O", "4f", 0, 0.5, 0.2781], ["O", "4g", 0.1566, 0.0515, 0], ["O", "4h", 0.1515, 0.0626, 0.5], ["O", "8i", 0.0977, 0.7943, 0.2494]], "relaxed_in": "r²SCAN+U (U = 1.7 eV on Mn)", "starting_structure": "a measured one from the Crystallography Open Database"}, "values": {"refractive_index_at_long_wavelengths": 2.25, "electronic_permittivity": 5.08, "refractive_index_at_589_nm": 2.35, "refractive_index_at_589_nm_by_polarisation": {"along a": 2.24, "along b": 2.4, "along c": 2.42}, "birefringence_at_long_wavelengths": 0.161, "birefringence_at_589_nm": 0.178, "abbe_number": 16, "onset_of_direct_absorption_at_1_per_μm_eV": 3.35, "onset_above_band_gap_eV": 0.24, "onset_of_direct_absorption_at_10_per_μm_eV": 3.71, "direct_absorption_at_589_nm_per_μm": 0, "efficiency_of_an_ideal_solar_cell_0.5_μm_thick_by_direct_absorption_percent": 2.2}, "ground_state": {"method": "r²SCAN+U", "program": "our DFT code", "energy_above_hull_meV_per_atom": 0, "magnetic_order_without_4f_moments": "antiferromagnetic"}, "notes_on_the_results": {"notes": ["Every transition is moved up by 1.28 eV, which makes the least direct gap 3.14 eV, as in HSE06. The band gap in HSE06 is 3.11 eV, and without phonons nothing is absorbed between the two.", "The transition across r²SCAN+U's least direct gap is forbidden or nearly so: its Kane energy 2|p|²/m is under 0.01 eV. The first transition at that point whose mean Kane energy is 1 eV or more lies 1.63 eV higher.", "Some polarisation reaches 1 per μm at 3.25 eV, and at 3.62 eV all of them do, a spread of 0.37 eV. By axis, it is first reached at 3.45 eV along a, 3.62 eV along b and 3.25 eV along c.", "Up to 10 eV, the mean ε₂, smoothed, has peaks of 6.4 at 6.0 eV and 4.1 at 8.8 eV.", "Sunlight (AM1.5G) offers 1.3 mA/cm² above the band gap of 3.11 eV, of which a film 500 nm thick on a mirror, with no reflection at its front, absorbs 0.8. With only the radiative loss of a perfect absorber with that gap, a film's efficiency would be 2.2%.", "In a magnet one shift for all transitions is crude, and those within an ion's own shell, which colour many such crystals, are missing. Its magnetic order, with its orbitals, has less symmetry than the given structure, and so adds to any difference between polarisations. Domains, or warmth, would average that part out. The 4f electrons of Nd are held in the core, so every transition from or to them is missing, and the real crystal can absorb light below these onsets."]}, "run_times": {"this_property": ["Our DFT code, HSE06 single point with band energies (64 atoms, 8 k-points, bands at 7 k-points, spin-polarised): 22 min on 32 vCPUs (AMD EPYC).", "Our DFT code, r²SCAN+U single point with independent-particle optics, 2 runs (64 atoms, 60 k-points, spin-polarised): 5.8 min (1 k-point for the optics, 206 empty bands) and 1.9 h (290 empty bands) on 16 vCPUs (AMD EPYC).", "Together these used 44 vCPU-hours."]}}